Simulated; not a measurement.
{"formula": "SeF", "space_group": "P1", "property": "orbital make-up of the electronic states", "method": {"name": "r²SCAN+rVV10, with Löwdin's projections of the states", "program": "our DFT code", "known_error": "In our tests on 61 crystals, our DFT code and VASP agreed within 0.05 eV on a centre and 1 point on a share nine times in ten, but another choice of orbitals often changes a share by 10 to 60% of itself, and typically moves a centre by 0.1 eV, or by 0.3 for an early metal's d and 0.7 for a metal's p."}, "notes": ["Our DFT code projects the states on free atoms' orbitals, made orthogonal by Löwdin's method, and our own script averages over energy, so counts and shares are approximate.", "A shell's centre is the mean energy of the middle 80% of its filled states, over all its element's atoms, and its marks are the means around their 10% and 90% points. Its count includes its share of the bonds, so a formally empty shell has one too.", "What a shell has below the lowest energy that is counted, as in the 2s bands of N, O and F, is left out, so its count can be short.", "Energies are from the valence-band top, and states are counted down to −12 eV. A shell may have gaps between its marks, so its centre is a mean and needn't be a level. Weight in a distant band can pull a mark far out, and the centre too.", "The shares of the highest filled and the lowest empty state are means over any states that are degenerate with them. Those within 0.3 eV can differ, since a flatter band nearby can outweigh that state.", "The rest of the states lies in shells that aren't named, such as most elements' outer s, or in no orbital, as between the atoms.", "These states are calculated without spin–orbit coupling, which would split Se 4p.", "The remaining notes are on the crystal's structure and ground state.", "The gap of a halide in r²SCAN+rVV10 is typically 25 to 35% too narrow, by our tests."], "caution": "The crystal's structure or ground state is in some doubt; see the notes after the results.", "structure": {"cell": {"a": 4.871, "b": 4.538, "c": 7.569, "alpha": 100.03, "beta": 103.29, "gamma": 98.06}, "sites": [["Se", "1a", 0, 0, 0], ["Se", "1a", 0.1089, 0.6205, 0.666], ["Se", "1a", 0.4187, 0.0013, 0.233], ["Se", "1a", 0.6628, 0.6648, 0.0945], ["F", "1a", 0.1384, 0.4414, 0.4505], ["F", "1a", 0.4356, 0.895, 0.6951], ["F", "1a", 0.7475, 0.4046, 0.6141], ["F", "1a", 0.944, 0.8885, 0.5719]], "relaxed_in": "r²SCAN+rVV10", "starting_structure": "a calculated one from the Alexandria database"}, "values": {"filled_shells": {"Se 4p": {"electrons_per_atom": 3.3, "centre_eV": -3.08, "lower_mark_eV": -7.2, "upper_mark_eV": -0.5}, "F 2p": {"electrons_per_atom": 5.3, "centre_eV": -5.01, "lower_mark_eV": -8.0, "upper_mark_eV": -3.2}}, "shares_within_0.3_eV_of_the_valence_band_top_percent": {"Se 4p": 93, "F 2p": 3, "the rest": 4}, "shares_within_0.3_eV_of_the_conduction_band_bottom_percent": {"Se 4p": 87, "F 2p": 1, "the rest": 12}, "shares_of_the_highest_filled_state_percent": {"Se 4p": 93, "F 2p": 3, "the rest": 5}, "shares_of_the_lowest_empty_state_percent": {"Se 4p": 88, "F 2p": 1, "the rest": 12}}, "ground_state": {"method": "r²SCAN+rVV10", "program": "our DFT code", "energy_above_hull_meV_per_atom": 38, "magnetic_order": "none"}, "notes_on_the_results": {"notes": ["The remaining notes are on the crystal's structure and ground state.", "The crystal's relaxation moved far from the starting structure."]}, "run_times": {"this_property": ["Our DFT code, r²SCAN+rVV10 single point with density of states (8 atoms, 144 k-points, 1,248-point k-mesh for the density of states): 84 s on 16 vCPUs (Intel Xeon)."]}}